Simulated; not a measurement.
{"formula": "SnP4O12", "space_group": "C2/c", "property": "spin–orbit splittings at the band edges", "method": {"name": "r²SCAN with spin–orbit coupling", "program": "dft", "known_error": "In our tests on 11 semiconductors with no atom heavier than tellurium, r²SCAN's split-off energies were typically 5% under the measured ones (in Carrier and Wei, arXiv:cond-mat/0403409), while its gaps are usually too narrow, and its spin splittings have had only one test against measurement (Sakano et al., arXiv:1205.3005)."}, "notes": ["The bands, and so the gap, were made self-consistent with spin–orbit coupling, with no atom moved.", "The crystal has an inversion, which with time reversal keeps every level twofold, so no band's spins are split.", "Coordinates of k are in the reciprocal axes of the conventional cell.", "The remaining notes are on the crystal's structure and ground state.", "The gap in r²SCAN is typically 20 to 30% too narrow, by our tests."], "caution": "The crystal's structure or ground state is in some doubt; see the notes after the results.", "values": {"r²SCAN_gap_without_the_coupling_eV": 4.56, "r²SCAN_gap_with_the_coupling_eV": 4.57, "valence_top_at": "near k = (0.17, 0, −0.33)", "conduction_bottom_at": "Γ", "valence_spin_splitting_meV": 0, "valence_spin_splitting_coefficient_α_eV_Å": 0, "conduction_spin_splitting_meV": 0, "conduction_spin_splitting_coefficient_α_eV_Å": 0}, "structure": {"cell": {"a": 12.106, "b": 8.291, "c": 10.261, "beta": 121.09}, "sites": [["Sn", "4e", 0, 0.055, 0.25], ["P", "8f", 0.002, 0.2635, 0.9736], ["P", "8f", 0.206, 0.4884, 0.1841], ["O", "8f", 0.0229, 0.2315, 0.3999], ["O", "8f", 0.0277, 0.1214, 0.904], ["O", "8f", 0.1086, 0.3655, 0.657], ["O", "8f", 0.1225, 0.3794, 0.0336], ["O", "8f", 0.1914, 0.0582, 0.3416], ["O", "8f", 0.2412, 0.408, 0.3263]], "relaxed_in": "r²SCAN", "starting_structure": "a calculated one from the Alexandria database"}, "ground_state": {"method": "r²SCAN", "program": "dft", "energy_above_hull_meV_per_atom": 20, "magnetic_order": "none"}, "notes_on_the_results": {"notes": ["Without the coupling, neither edge is a threefold level that lies clear of the other bands, so no split-off energy is given.", "The remaining notes are on the crystal's structure and ground state.", "Only estimates put some other structures of this formula higher, so one may still be lower. They rest partly on a stored DFT result in the DFT code's r²SCAN+rVV10, shifted by a fit to the scale of the DFT code's r²SCAN, and partly on structures that a learned potential relaxed, and DFT didn't."]}, "run_times": {"this_property": ["r²SCAN+SOC single point with band energies (34 atoms, 18 k-points, with a search for the band edges over many further k-points): 22 s on 16 vCPUs (AMD EPYC)."]}}